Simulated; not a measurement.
{"formula": "CaAuIn", "space_group": "P-62m", "property": "Bader charges", "method": {"name": "r²SCAN, with Bader's analysis of the density", "program": "our DFT code", "known_error": "In our tests on over 100 crystals, our DFT code's and VASP's mean charges of an element differed by 0.01 e in the median, and by about 0.3 e at most, in perchlorates, where our DFT code's match a calculation with all the electrons."}, "notes": ["Sites are numbered by element in the order of the structure's list, and are given only where an element's atoms differ by 0.05 e or more.", "A Bader charge is not an oxidation state: in a salt it's usually smaller, and in an alloy it also counts how the atoms share the space.", "Our own script averages the atoms' charges, and gives any maximum of the density on a bond between two like atoms of a non-metal or metalloid to those atoms.", "Electrons between the atoms, as in an electride, count as an atom's unless the density has a maximum there.", "The values leave out spin–orbit coupling."], "values": {"mean_charges_e": {"Ca": 1.4, "Au": -1.42, "In": 0.01}, "charges_of_unlike_sites_e": {"Au1": -1.34, "Au2": -1.46}, "mean_basin_volumes_Å3": {"Ca": 14.1, "Au": 31.4, "In": 25.7}}, "structure": {"cell": {"a": 7.756, "c": 4.102}, "sites": [["Ca", "3f", 0.4057, 0, 0], ["Au", "1a", 0, 0, 0], ["Au", "2d", "1/3", "2/3", 0.5], ["In", "3g", 0.743, 0, 0.5]], "relaxed_in": "r²SCAN", "starting_structure": "a calculated one from the Open Quantum Materials Database"}, "ground_state": {"method": "r²SCAN", "program": "our DFT code", "energy_above_hull_meV_per_atom": 10, "magnetic_order": "none"}, "notes_on_the_results": {"notes": ["The remaining notes are on the crystal's structure and ground state.", "The crystal lies 10 meV per atom above another structure of this formula, a measured one (COD 1510059) in space group Pnma."]}, "run_times": {"this_property": ["Our DFT code, r²SCAN single point with Bader charges (9 atoms, 637 k-points): 39 s on 4 vCPUs (AMD EPYC)."]}}